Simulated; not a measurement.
{"formula": "Sc3PdPt2", "space_group": "P-3m1", "property": "plasma frequency and Fermi velocity", "method": {"name": "r²SCAN", "program": "The DFT code and BoltzTraP2 26.3.1", "known_error": "In our tests on 28 metals, its plasma frequencies missed the measured ones by 13% in the median and were mostly too high, most of all in the magnets Fe and FeSn, at 1.7 and 2.6 times the measured."}, "notes": ["BoltzTraP2 interpolated the bands from 231 irreducible k-points. The sums over the Fermi surface are at 300 K, without spin–orbit coupling. The plasma frequency is Drude's, unscreened. All electrons are taken to have one mean free path λ, which isn't calculated. Correlations that make electrons heavier are left out."], "structure": {"cell": {"a": 4.645, "c": 5.694}, "sites": [["Sc", "1a", 0, 0, 0], ["Sc", "2d", "1/3", "2/3", 0.3303], ["Pd", "1b", 0, 0, 0.5], ["Pt", "2d", "1/3", "2/3", 0.8237]], "relaxed_in": "r²SCAN", "starting_structure": "a calculated one from the Alexandria database"}, "values": {"plasma_frequency_eV": 5.86, "rms_fermi_velocity_1e5_m_per_s": 6.55, "resistivity_times_mean_free_path_1e-16_ohm_m2": 9.59, "lowest_plasma_frequency_eV": 5.82, "highest_plasma_frequency_eV": 5.94, "resistivity_times_mean_free_path_along_best_axis_1e-16_ohm_m2": 9.39, "resistivity_times_mean_free_path_along_worst_axis_1e-16_ohm_m2": 9.69}, "ground_state": {"method": "r²SCAN", "program": "dft", "energy_above_hull_meV_per_atom": 0, "magnetic_order": "none"}, "notes_on_the_results": {"notes": ["The plasma frequency is 5.82 eV in the ab plane and 5.94 along c, with a root mean square of 5.86. On their own k-mesh, these sums have 0.54 states per eV and atom at the Fermi level.", "The resistivity times λ is 9.69 × 10⁻¹⁶ Ω m² in the ab plane and 9.39 along c, with a harmonic mean of 9.59."]}, "run_times": {"this_property": ["r²SCAN single point with band energies, 2 runs (6 atoms, 525 k-points): 14 s (bands at 94 k-points) and 22 s (bands at 231 k-points) on 4 vCPUs (AMD EPYC).", "r²SCAN single point with band energies (6 atoms, 525 k-points, bands at 320 k-points): 12 s on 16 vCPUs (AMD EPYC).", "BoltzTraP2, band interpolation and Boltzmann transport, 2 runs (6 atoms, 4 bands): 7 s (94 irreducible k-points) and 7 s (231 irreducible k-points) on 4 vCPUs (AMD EPYC).", "Together these used 6.5 vCPU-minutes."]}}